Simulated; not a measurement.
{"formula": "CsPr(SeO4)2", "space_group": "P-3", "property": "electric field gradients and quadrupole couplings", "method": {"name": "r²SCAN", "program": "our DFT code", "known_error": "In our tests on 74 crystals, 83 quadrupole couplings of various elements lay typically 10% from the measured ones, and within 25% four times in five, though small ones can be far off."}, "notes": ["The gradients are for atoms at rest. Vzz is the tensor's principal value of largest size. A coupling is the size of eQVzz/h, for the isotope's tabulated quadrupole moment Q (Stone, IAEA, INDC(NDS)-0833, 2021). A site's number counts its element's sites in the structure's order.", "Any hyperfine field from the 4f moments of Pr is left out.", "The remaining notes are on the crystal's structure and ground state.", "Pr is calculated as trivalent, with its 4f electrons held in the core, so their moment and levels are left out. Its PAW file is pslibrary's, regenerated with an added f projector that was set by agreement with VASP.", "Pr's filled 4f level can really lie above the anions' bands, and narrow the gap greatly.", "The gap in r²SCAN is usually too narrow, unless a real 4f level lies inside it."], "structure": {"cell": {"a": 5.587, "c": 9.031}, "sites": [["Cs", "1a", 0, 0, 0], ["Pr", "1b", 0, 0, 0.5], ["Se", "2d", "1/3", "2/3", 0.2704], ["O", "2d", "1/3", "2/3", 0.0916], ["O", "6g", 0.0878, 0.3675, 0.3358]], "relaxed_in": "r²SCAN", "starting_structure": "a calculated one from the Alexandria database"}, "values": {"sites": {"Cs": {"Vzz_1e21_V_per_m2": 5.64, "asymmetry": 0.0, "isotope": "133Cs", "quadrupole_coupling_size_MHz": 0.467, "highest_NQR_line_MHz": 0.1}, "Pr": {"Vzz_1e21_V_per_m2": null}, "Se": {"Vzz_1e21_V_per_m2": -6.14, "asymmetry": 0.0}, "O1": {"Vzz_1e21_V_per_m2": 18.1, "asymmetry": 0.0, "Vzz_axis": "along c (towards a neighbouring Se)", "isotope": "17O", "quadrupole_coupling_size_MHz": 11.2, "highest_NQR_line_MHz": 3.37}, "O2": {"Vzz_1e21_V_per_m2": 16.6, "asymmetry": 0.01, "Vzz_axis": "towards a neighbouring Se", "isotope": "17O", "quadrupole_coupling_size_MHz": 10.3, "highest_NQR_line_MHz": 3.08}}}, "ground_state": {"method": "r²SCAN", "program": "our DFT code", "energy_above_hull_meV_per_atom": 49, "magnetic_order_without_4f_moments": "none"}, "notes_on_the_results": {"notes": ["In 10²¹ V/m², Vzz comes out as −7.05 (asymmetry 0.00) at Pr. That isn't given as a value, since the 4f electrons are frozen as a round shell, which leaves out their own gradient.", "By Löwdin's projections, O1's p orbital along the axis of Vzz holds 1.34 electrons, and the two across it 1.78 each on average; O2's p orbital along the axis of Vzz holds 1.39 electrons, and the two across it 1.80 each on average. These counts move charge from anions to cations, so they compare only between sites with like neighbours, and to about 0.03 electron. In our tests such counts followed large changes of a gradient, but not always those of about 10%.", "The remaining notes are on the crystal's structure and ground state.", "The crystal lies 49 meV per atom above another structure of this formula, one built by analogy with a form of RbPrSe₂O₈, in space group P2_1/c."]}, "run_times": {"this_property": ["Our DFT code, r²SCAN single point with electric field gradients (12 atoms, 196 k-points): 14 s on 4 vCPUs (Intel Xeon).", "Our DFT code, r²SCAN single point (12 atoms, 196 k-points): 30 s on 4 vCPUs (Intel Xeon).", "Together these used 2.9 vCPU-minutes."]}}